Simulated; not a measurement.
{"series": "Dopants on 2.08% of the Te sites of 2H-MoTe₂ (5.4×10²⁰ cm⁻³)", "what_changes": "the dopant", "about": "These values are gathered from the members' own records, and the series may have further members that aren't given here. A pair of members is compared in the methods that have both. The methods disagree on it if two put it in opposite orders, each by more than any stated margin, and it's otherwise too close to tell if one is within that margin. Signs are counted likewise. A percentage is null where the mean size is within the margin. Agreement between methods doesn't show that they're right.", "quantities": [{"quantity": "free electrons for each dopant, with holes negative", "methods_and_checks": ["Plane-wave PAW calculations in VASP 6.6.1 (our patched build) of ordered supercells with the undoped lattice, on r²SCAN's structures (with rVV10 in a layered host), with no spin–orbit coupling. Our own script unfolds their bands onto the host's."], "agreement": {"margin": 0.15, "all methods": {"on_each_pair's_order": {"agree": 26, "disagree": 0, "too_close_to_tell": 29}}, "TASK against r²SCAN": {"on_each_pair's_order": {"agree": 26, "disagree": 0, "too_close_to_tell": 29}, "mean_difference": 0.0, "mean_absolute_difference_as_percent_of_the_mean_size": 0.0}, "LAK against r²SCAN": {"on_each_pair's_order": {"agree": 26, "disagree": 0, "too_close_to_tell": 29}, "mean_difference": 0.0, "mean_absolute_difference_as_percent_of_the_mean_size": 0.0}, "HSE06 against r²SCAN": {"on_each_pair's_order": {"agree": 3, "disagree": 0, "too_close_to_tell": 3}, "mean_difference": 0.0, "mean_absolute_difference_as_percent_of_the_mean_size": 0.0}}}, {"quantity": "the gap between the cell's own filled and empty bands, at the undoped lattice, in eV", "methods_and_checks": ["Plane-wave PAW calculations in VASP 6.6.1 (our patched build) of ordered supercells with the undoped lattice, on r²SCAN's structures (with rVV10 in a layered host), with no spin–orbit coupling. Our own script unfolds their bands onto the host's. It's over the k-points that were run, and counts the dopant's own bands. It's negative where they overlap, and isn't given where the carriers are clearly free or a band is partly filled."], "agreement": {"margin": 0.01, "all methods": {"on_each_pair's_order": {"agree": 31, "disagree": 0, "too_close_to_tell": 5}}, "r²SCAN against LAK": {"on_each_pair's_order": {"agree": 31, "disagree": 0, "too_close_to_tell": 5}, "mean_difference": -0.0751, "mean_absolute_difference_as_percent_of_the_mean_size": 10.2}, "TASK against LAK": {"on_each_pair's_order": {"agree": 31, "disagree": 0, "too_close_to_tell": 5}, "mean_difference": 0.0414, "mean_absolute_difference_as_percent_of_the_mean_size": 12.0}, "HSE06 against LAK": {"on_each_pair's_order": {"agree": 1, "disagree": 0, "too_close_to_tell": 2}, "mean_difference": 0.244, "mean_absolute_difference_as_percent_of_the_mean_size": 25.9}}}, {"quantity": "the change in the gap between the host's band edges, at the undoped lattice, in eV", "methods_and_checks": ["Plane-wave PAW calculations in VASP 6.6.1 (our patched build) of ordered supercells with the undoped lattice, on r²SCAN's structures (with rVV10 in a layered host), with no spin–orbit coupling. Our own script unfolds their bands onto the host's. None of these functionals has the carriers' dynamical screening, which narrows a real doped crystal's gap, and only the hybrid has part of their exchange. The gap's narrowing by carriers missed our check: for Si in β-Ga₂O₃ and Zn in GaAs, HSE06 gave only about 12% of that inferred from measurements, and the meta-GGAs about 5%. For 11 isovalent dopants in tetrahedral hosts and In₂O₃, HSE06's change of gap, with the lattice free, always had the measured sign, and a median error of 0.02 eV, or 18% (15 to 34% in the meta-GGAs). It missed our check on the differences between one host's dopants. The array's shape matters. For 147 dopants in two shapes of cell, scaled to one concentration, r²SCAN's change of gap differed by a median of 0.012 eV (28% of it), and for one in ten by over 0.04 eV, or more than its own size. The edges are the host's own, at Γ and at 0.58 of the way from Γ to K, and each is the mean of any states that the dopant splits, at one k-point of the cell. Its own states, a split-off one or another valley may lie further into the gap."], "agreement": {"margin": 0.01, "all methods": {"on_each_pair's_order": {"agree": 42, "disagree": 0, "too_close_to_tell": 13}}, "LAK against r²SCAN": {"on_each_pair's_order": {"agree": 46, "disagree": 0, "too_close_to_tell": 9}, "mean_difference": 0.00182, "mean_absolute_difference_as_percent_of_the_mean_size": 16.9}, "TASK against r²SCAN": {"on_each_pair's_order": {"agree": 27, "disagree": 0, "too_close_to_tell": 9}, "mean_difference": -0.00144, "mean_absolute_difference_as_percent_of_the_mean_size": 23.1}, "HSE06 against r²SCAN": {"on_each_pair's_order": {"agree": 5, "disagree": 0, "too_close_to_tell": 1}, "mean_difference": -0.0085, "mean_absolute_difference_as_percent_of_the_mean_size": 69.9}}}, {"quantity": "the change in the gap once the lattice is free, in eV", "methods_and_checks": ["Plane-wave PAW calculations in VASP 6.6.1 (our patched build) of ordered supercells with the undoped lattice, on r²SCAN's structures (with rVV10 in a layered host), with no spin–orbit coupling. Our own script unfolds their bands onto the host's. None of these functionals has the carriers' dynamical screening, which narrows a real doped crystal's gap, and only the hybrid has part of their exchange. The gap's narrowing by carriers missed our check: for Si in β-Ga₂O₃ and Zn in GaAs, HSE06 gave only about 12% of that inferred from measurements, and the meta-GGAs about 5%. For 11 isovalent dopants in tetrahedral hosts and In₂O₃, HSE06's change of gap, with the lattice free, always had the measured sign, and a median error of 0.02 eV, or 18% (15 to 34% in the meta-GGAs). It missed our check on the differences between one host's dopants. The array's shape matters. For 147 dopants in two shapes of cell, scaled to one concentration, r²SCAN's change of gap differed by a median of 0.012 eV (28% of it), and for one in ten by over 0.04 eV, or more than its own size. The edges are the host's own, at Γ and at 0.58 of the way from Γ to K, and each is the mean of any states that the dopant splits, at one k-point of the cell. Its own states, a split-off one or another valley may lie further into the gap. To that is added the undoped host's change of gap, in r²SCAN+rVV10, under the strain that would free the doped cell."], "agreement": {"margin": 0.01, "all methods": {"on_each_pair's_order": {"agree": 13, "disagree": 4, "too_close_to_tell": 11}}, "LAK against r²SCAN": {"on_each_pair's_order": {"agree": 16, "disagree": 0, "too_close_to_tell": 12}, "mean_difference": 0.0035, "mean_absolute_difference_as_percent_of_the_mean_size": 24.7}, "TASK against r²SCAN": {"on_each_pair's_order": {"agree": 7, "disagree": 4, "too_close_to_tell": 10}, "mean_difference": -0.000143, "mean_absolute_difference_as_percent_of_the_mean_size": 45.1}, "HSE06 against r²SCAN": {"on_each_pair's_order": {"agree": 2, "disagree": 0, "too_close_to_tell": 1}, "mean_difference": 0.00433, "mean_absolute_difference_as_percent_of_the_mean_size": null}}}, {"quantity": "the lattice's mean linear strain over the dopants' density, in Å³", "methods_and_checks": ["r²SCAN+rVV10 in VASP 6.6.1 (our patched build): the stress of an ordered supercell, relaxed at the undoped lattice, over the host's stiffness. Against measured lattices, for 17 dopants in Si, Ge, diamond, GaAs, GaSb and two oxides, the median error in the strain over the dopants' density was 0.25 Å³, or 9%, with every sign right, which passed our check. In those oxides, Nb's in SrTiO₃ was 1% too large, and Sn's in In₂O₃ 37% too small. It has no layered host."]}, {"quantity": "the strain across c over the dopants' density, in Å³", "methods_and_checks": ["r²SCAN+rVV10 in VASP 6.6.1 (our patched build): the stress of an ordered supercell, relaxed at the undoped lattice, over the host's stiffness. Against measured lattices, for 17 dopants in Si, Ge, diamond, GaAs, GaSb and two oxides, the median error in the strain over the dopants' density was 0.25 Å³, or 9%, with every sign right, which passed our check. In those oxides, Nb's in SrTiO₃ was 1% too large, and Sn's in In₂O₃ 37% too small. It has no layered host."]}, {"quantity": "the strain along c over the dopants' density, in Å³", "methods_and_checks": ["r²SCAN+rVV10 in VASP 6.6.1 (our patched build): the stress of an ordered supercell, relaxed at the undoped lattice, over the host's stiffness. Against measured lattices, for 17 dopants in Si, Ge, diamond, GaAs, GaSb and two oxides, the median error in the strain over the dopants' density was 0.25 Å³, or 9%, with every sign right, which passed our check. In those oxides, Nb's in SrTiO₃ was 1% too large, and Sn's in In₂O₃ 37% too small. It has no layered host."]}, {"quantity": "the scattering potential for electrons, in eV Å³", "methods_and_checks": ["Plane-wave PAW calculations in VASP 6.6.1 (our patched build) of ordered supercells with the undoped lattice, on r²SCAN's structures (with rVV10 in a layered host), with no spin–orbit coupling. Our own script unfolds their bands onto the host's. The array folds host states near the conduction edge onto each other, and the dopant's self-consistent potential mixes them. The scattering potential is the root-mean-square matrix element between those that first become nearly level, about 0.02 eV from the edge and 0.59 Å⁻¹ apart, times the cell's volume. Where a second band is nearly level at the same wavevector, the mean includes the element with it too, which may be zero by symmetry. In the Born approximation the rate of scattering between them goes as its square. It isn't a mobility, and says nothing of scattering between other states. It's left out where the dopant mixes them strongly with further levels. It hasn't been checked against measurements."], "agreement": {"margin": 10.0, "all methods": {"on_each_pair's_order": {"agree": 4, "disagree": 0, "too_close_to_tell": 3}}, "LAK against r²SCAN": {"on_each_pair's_order": {"agree": 4, "disagree": 0, "too_close_to_tell": 2}, "mean_difference": 1.5, "mean_absolute_difference_as_percent_of_the_mean_size": 13.5}}}, {"quantity": "the Fermi level's depth into the valence band, in eV", "methods_and_checks": ["Plane-wave PAW calculations in VASP 6.6.1 (our patched build) of ordered supercells with the undoped lattice, on r²SCAN's structures (with rVV10 in a layered host), with no spin–orbit coupling. Our own script unfolds their bands onto the host's. The rise of the absorption edge, or of the Fermi level over the valence edge, missed our check: for 10 donors in oxides and GaN, HSE06's was always above the measured one, by a median of 0.24 eV, or 82%, and the meta-GGAs' by 0.23 to 0.29 eV. It had the right order in 39 of the 41 pairs of one lab's samples that differ by over 0.05 eV. Between two shapes of cell, for 120 donors and acceptors in r²SCAN, the dopant's effect on the Fermi level differed by a median of 0.006 eV (2% of its depth), and for one in ten by over 0.04 eV (9%). Its effect on the mass differed by under 4% of the mass for nine in ten. "], "agreement": {"margin": 0.03, "all methods": {"on_each_pair's_order": {"agree": 0, "disagree": 0, "too_close_to_tell": 1}}, "TASK against r²SCAN": {"on_each_pair's_order": {"agree": 0, "disagree": 0, "too_close_to_tell": 1}, "mean_difference": 0.0015, "mean_absolute_difference_as_percent_of_the_mean_size": 1.6}}}, {"quantity": "the holes' optical mass, in free electron masses", "methods_and_checks": ["Plane-wave PAW calculations in VASP 6.6.1 (our patched build) of ordered supercells with the undoped lattice, on r²SCAN's structures (with rVV10 in a layered host), with no spin–orbit coupling. Our own script unfolds their bands onto the host's. The masses missed our check against measured plasma energies: for 10 pairs of host and dopant, HSE06's median error was 32%, and the meta-GGAs' 19 to 34%. In HSE06, Mo in In₂O₃ got no mass, and counts as a miss. P in Ge was within 1%, Sn in In₂O₃ about 10% too light, C in GaAs 45% too heavy, and Nb in SrTiO₃ 65% too light. Two labs' masses for Al in ZnO themselves differ by a factor of 1.8. Between two shapes of cell, for 120 donors and acceptors in r²SCAN, the dopant's effect on the Fermi level differed by a median of 0.006 eV (2% of its depth), and for one in ten by over 0.04 eV (9%). Its effect on the mass differed by under 4% of the mass for nine in ten."], "agreement": {"margin": 0.08, "all methods": {"on_each_pair's_order": {"agree": 1, "disagree": 0}}, "TASK against r²SCAN": {"on_each_pair's_order": {"agree": 1, "disagree": 0}, "mean_difference": -0.059, "mean_absolute_difference_as_percent_of_the_mean_size": 5.5}}}, {"quantity": "the holes' optical mass over that of the undoped host's rigid bands with as many, less one, in %", "methods_and_checks": ["Plane-wave PAW calculations in VASP 6.6.1 (our patched build) of ordered supercells with the undoped lattice, on r²SCAN's structures (with rVV10 in a layered host), with no spin–orbit coupling. Our own script unfolds their bands onto the host's. Between two shapes of cell, for 120 donors and acceptors in r²SCAN, the dopant's effect on the Fermi level differed by a median of 0.006 eV (2% of its depth), and for one in ten by over 0.04 eV (9%). Its effect on the mass differed by under 4% of the mass for nine in ten."], "agreement": {"margin": 8.0, "all methods": {"on_each_pair's_order": {"agree": 1, "disagree": 0}}, "TASK against r²SCAN": {"on_each_pair's_order": {"agree": 1, "disagree": 0}, "mean_difference": 3.5, "mean_absolute_difference_as_percent_of_the_mean_size": 30.4}}}]}